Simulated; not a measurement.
{"material": "NiBi₂ on 4H-SiC(0001)", "family": "contacts to silicon carbide", "design": {"semiconductor": "4H-SiC", "face": "(0001)", "contact": "NiBi2"}, "name": "NiBi₂ on 4H-SiC(0001)", "semiconductor": "4H-SiC", "semiconductor_face": "(0001)", "contact": "NiBi2", "contact_structure": "relaxed from COD 4003075", "contact_space_group": "C2/m", "spin": "none, so any magnetic order is left out", "terminating_element": null, "segregated_element": null, "method": "Periodic cells of alternating semiconductor and contact, each with two interfaces and its own orientation of the contact, which takes the strain. The learned potential PET-MAD chose each cell's endings and arrangement. Our DFT code then relaxed all but the semiconductor's middle in r²SCAN (PAW, 480 eV). A barrier joins r²SCAN's Fermi level to the bulk's HSE06 band edges through the electrostatic potential in that middle, with spin–orbit coupling in the valence edge. It is the named face's, and the interface energy is the mean of that face's and the opposite one's. The interface energy is against the bulk semiconductor and the strained contact, whose strain energy is the learned potential's, at the chemical potentials given, which are in the middle of any range that is left free, and against the pure element for any added atoms. That with no reservoir has each cell at the potentials that favour it least, of those that the two crystals allow. A relaxation has settled once its forces are under 0.12 eV/Å and the next step promises under 0.03 eV, or once they are under 0.35 eV/Å and two steps have gained under 0.03 eV.", "check_against_measurements": {"summary": "This method failed its comparison with measurements on such contacts. Against 8 published barriers of cleanly laid or reacted contacts on bare 6H-SiC, it was 0.39 eV off (root mean square), and 0.18 eV too high on average. Seven more, on oxygen-covered 3C-SiC, were 0.71 eV too low. Over all 15, the difference between two contacts was 0.51 eV off, which is worse than the 0.41 eV of predicting none, and had the right sign in only 12 of 23 pairs that differ by 0.2 eV or more. Most compounds, and interface energies, are unchecked. The calculated gaps are 0.11 to 0.14 eV under the measured ones in Hara's thesis (Kyoto University). So these values are this method's, and aren't known to be a real contact's.", "properties": {}}, "notes": ["with one cell, the barrier is that of the arrangement found, and another search could give a different one", "on this polar face the barrier is rough, as the potential's slope in the semiconductor's middle is followed in a straight line to the face", "every interface is clean and at 0 K; the search lets the outer 3 to 4 Å of each crystal mix, which for a reactive metal can take up most or all of the contact, as that may be only 11 Å thick", "the search is short and can miss the lowest arrangement, and the barriers have no image lowering or band bending", "the k-mesh is shifted to leave out the zone's centre, so states at a band's very edge aren't sampled; a negative barrier means that the Fermi level lies in the band, and its size is rough", "VASP supplied the band edges' small steps from the k-mesh to the true extrema, and the spin–orbit shift", "the search could add or remove outer atoms, so the element that meets the contact needn't be the one that usually ends this face"], "electron_barrier_eV": 1.34, "hole_barrier_eV": 1.79, "hse06_band_gap_eV": 3.14, "interface_energy_J_per_m2": 1.11, "interface_energy_with_no_reservoir_J_per_m2": 1.48, "values_are": "means over the cells", "cells_without_a_result": 0, "barrier_standard_error_eV": 0.27, "barrier_standard_error_is": "from the 0.27 eV by which such a contact's cells usually scatter", "chemical_potentials_against_the_elements_eV": {"Si": -0.36, "C": -0.36, "Ni": 0.02, "Bi": 0.02}, "cells": [{"contact_face": "(100)", "contact_strains_percent": [1.0, -4.2], "area_angstrom2": 65.5, "formula": "C72Bi24Ni21Si80", "electron_barrier_eV": 1.34, "hole_barrier_eV": 1.79, "interface_energy_J_per_m2": 1.11, "rough_electron_barrier_at_the_opposite_face_eV": 1.55, "k_mesh": [6, 2, 1], "largest_force_eV_per_angstrom": 0.104, "relaxation_settled": true, "thickest_mixed_layer_angstrom": 0.0, "contact_atoms": 45, "contact_atoms_over_3.6_angstrom_from_the_semiconductors": 25, "structure_from_the_learned_potential": {"lattice_angstrom": [[0.0, 5.327, 0.0], [-12.303, 0.0, 0.0], [4.134, -2.564, 39.824]], "species": ["Bi", "Bi", "Bi", "Bi", "Bi", "Bi", "Ni", "Ni", "Ni", "Ni", "Ni", "Ni", "Ni", "Si", "Si", "Si", "Si", "Si", "Si", "Si", "Si", "C", "C", "C", "C", "C", "C", "C", "C", "Si", "Si", "Si", "Si", "Si", "Si", "Si", "Si", "C", "C", "C", "C", "C", "C", "C", "C", "Si", "Si", "Si", "Si", "Si", "Si", "Si", "Si", "C", "C", "C", "C", "C", "C", "C", "C", "Si", "Si", "Si", "Si", "Si", "Si", "Si", "Si", "C", "C", "C", "C", "C", "C", "C", "C", "Si", "Si", "Si", "Si", "Si", "Si", "Si", "Si", "C", "C", "C", "C", "C", "C", "C", "C", "Si", "Si", "Si", "Si", "Si", "Si", "Si", "Si", "C", "C", "C", "C", "C", "C", "C", "C", "Si", "Si", "Si", "Si", "Si", "Si", "Si", "Si", "C", "C", "C", "C", "C", "C", "C", "C", "Si", "Si", "Si", "Si", "Si", "Si", "Si", "Si", "C", "C", "C", "C", "C", "C", "C", "C", "Si", "Si", "Si", "Si", "Si", "Si", "Si", "Si", "C", "C", "C", "C", "C", "C", "C", "C", "Si", "Si", "Si", "Si", "Si", "Si", "Si", "Si", "Ni", "Ni", "Ni", "Ni", "Ni", "Ni", "Ni", "Ni", "Bi", "Bi", "Bi", "Bi", "Bi", "Bi", "Bi", "Bi", "Bi", "Bi", "Bi", "Bi", "Ni", "Ni", "Ni", "Ni", "Ni", "Ni", "Bi", "Bi", "Bi", "Bi", "Bi", "Bi"], "cartesian_positions_angstrom": [[-8.84, 1.787, -15.827], [-0.393, 1.79, -15.825], [-6.957, 4.377, -15.795], [-2.273, 4.377, -15.792], [-10.767, 4.331, -15.456], [-4.614, 2.295, -15.361], [-10.769, 1.218, -13.678], [-8.846, 3.392, -13.644], [-0.388, 3.396, -13.645], [-7.716, 0.61, -13.578], [-1.518, 0.61, -13.578], [-5.965, 3.748, -13.47], [-3.269, 3.752, -13.466], [-9.445, 5.201, -12.346], [-12.09, 5.202, -12.346], [-10.768, 2.989, -12.342], [-7.366, 2.458, -12.285], [-1.867, 2.459, -12.285], [-5.937, 0.237, -12.209], [-3.293, 0.239, -12.205], [-4.615, 2.497, -12.163], [-9.234, 5.319, -10.441], [-10.767, 2.677, -10.444], [-12.3, 5.319, -10.441], [-7.653, 2.637, -10.41], [-1.578, 2.638, -10.411], [-6.128, 0.014, -10.341], [-3.102, 0.014, -10.34], [-4.615, 2.668, -10.288], [-9.226, 1.772, -9.827], [-12.307, 1.772, -9.828], [-7.685, 4.433, -9.815], [-1.545, 4.433, -9.813], [-10.767, 4.439, -9.78], [-4.615, 4.441, -9.706], [-6.144, 1.774, -9.694], [-3.086, 1.774, -9.694], [-9.229, 1.772, -7.918], [-12.304, 1.772, -7.918], [-7.693, 4.435, -7.906], [-1.536, 4.435, -7.905], [-10.766, 4.437, -7.891], [-4.614, 4.443, -7.832], [-6.156, 1.776, -7.828], [-3.074, 1.776, -7.828], [-10.766, 0.888, -7.267], [-9.228, 3.546, -7.264], [-12.303, 3.545, -7.264], [-7.701, 0.881, -7.247], [-1.527, 0.881, -7.247], [-6.16, 3.557, -7.225], [-3.068, 3.557, -7.225], [-4.614, 0.889, -7.204], [-12.302, 3.548, -5.364], [-1.53, 0.884, -5.352], [-9.228, 3.548, -5.364], [-10.765, 0.887, -5.366], [-6.156, 3.555, -5.339], [-7.697, 0.884, -5.353], [-3.071, 3.555, -5.339], [-4.614, 0.891, -5.326], [-10.765, 4.438, -4.733], [-12.299, 1.774, -4.728], [-7.696, 4.438, -4.723], [-9.231, 1.774, -4.728], [-4.614, 4.44, -4.716], [-6.158, 1.776, -4.72], [-1.532, 4.438, -4.722], [-3.069, 1.776, -4.72], [-10.765, 4.44, -2.836], [-12.303, 1.776, -2.836], [-7.69, 4.44, -2.836], [-9.227, 1.776, -2.836], [-4.614, 4.44, -2.836], [-6.152, 1.776, -2.836], [-1.538, 4.44, -2.836], [-3.076, 1.776, -2.836], [-9.227, 5.327, -2.205], [-10.765, 2.664, -2.205], [-6.152, 5.327, -2.205], [-7.69, 2.664, -2.205], [-3.076, 5.327, -2.205], [-4.614, 2.664, -2.205], [0.0, 0.0, -2.205], [-1.538, 2.664, -2.205], [-9.227, 5.327, -0.312], [-10.765, 2.664, -0.312], [-6.152, 5.327, -0.312], [-7.69, 2.664, -0.312], [-3.076, 5.327, -0.312], [-4.614, 2.664, -0.312], [0.0, 0.0, -0.312], [-1.538, 2.664, -0.312], [-10.765, 4.44, 0.312], [-12.303, 1.776, 0.312], [-7.69, 4.44, 0.312], [-9.227, 1.776, 0.312], [-4.614, 4.44, 0.312], [-6.152, 1.776, 0.312], [-1.538, 4.44, 0.312], [-3.076, 1.776, 0.312], [-10.765, 4.44, 2.199], [-12.303, 1.776, 2.199], [-7.69, 4.44, 2.199], [-9.227, 1.776, 2.199], [-4.614, 4.44, 2.199], [-6.152, 1.776, 2.199], [-1.538, 4.44, 2.199], [-3.076, 1.776, 2.199], [-12.303, 3.552, 2.83], [-1.538, 0.888, 2.83], [-9.227, 3.552, 2.83], [-10.765, 0.888, 2.83], [-6.152, 3.552, 2.83], [-7.69, 0.888, 2.83], [-3.076, 3.552, 2.83], [-4.614, 0.888, 2.83], [-12.303, 3.55, 4.731], [-1.536, 0.89, 4.728], [-9.226, 3.55, 4.731], [-10.764, 0.884, 4.731], [-6.15, 3.556, 4.726], [-7.69, 0.89, 4.728], [-3.075, 3.555, 4.726], [-4.613, 0.893, 4.723], [-10.765, 4.433, 5.356], [-12.3, 1.774, 5.352], [-7.688, 4.442, 5.348], [-9.229, 1.774, 5.353], [-4.613, 4.447, 5.342], [-6.151, 1.779, 5.344], [-1.538, 4.442, 5.348], [-3.075, 1.779, 5.344], [-3.077, 1.784, 7.235], [-6.15, 1.784, 7.235], [-4.613, 4.458, 7.236], [-1.541, 4.444, 7.244], [-7.686, 4.444, 7.244], [-12.299, 1.772, 7.249], [-9.231, 1.771, 7.25], [-10.765, 4.424, 7.257], [-4.614, 2.685, 7.853], [-3.076, 0.014, 7.866], [-1.537, 2.663, 7.859], [-6.151, 0.014, 7.866], [-7.69, 2.663, 7.86], [-12.303, 5.323, 7.87], [-9.228, 5.323, 7.872], [-10.765, 2.645, 7.898], [-4.615, 2.714, 9.746], [-1.539, 2.651, 9.756], [-3.088, 0.025, 9.772], [-7.692, 2.651, 9.758], [-6.144, 0.024, 9.772], [-12.301, 5.294, 9.778], [-9.233, 5.295, 9.78], [-10.768, 2.594, 9.805], [-10.767, 4.402, 10.343], [-1.54, 4.411, 10.372], [-7.689, 4.412, 10.374], [-3.108, 1.822, 10.402], [-6.12, 1.821, 10.399], [-4.615, 4.47, 10.444], [-0.051, 1.718, 10.484], [-9.179, 1.719, 10.485], [-10.765, 2.796, 11.926], [-2.742, 0.126, 11.965], [-6.486, 0.128, 11.968], [-6.738, 2.928, 12.297], [-2.495, 2.926, 12.306], [-4.613, 1.608, 12.595], [-0.516, 1.491, 12.732], [-8.714, 1.489, 12.736], [-0.404, 4.204, 13.266], [-8.828, 4.201, 13.272], [-4.617, 4.156, 13.475], [-10.77, 1.533, 14.364], [-2.568, 1.388, 14.444], [-6.661, 1.398, 14.44], [-2.531, 3.881, 16.859], [-6.656, 3.896, 16.829], [-10.773, 3.907, 16.813], [-4.583, 1.294, 17.71], [-8.718, 1.303, 17.686], [-0.506, 1.295, 17.745], [-4.597, 4.028, 18.655], [-8.711, 4.034, 18.633], [-0.506, 4.022, 18.682], [-2.55, 2.39, 19.112], [-6.657, 2.39, 19.036], [-10.76, 2.409, 19.069], [-2.551, 5.08, 20.171], [-6.66, 5.091, 20.12], [-10.757, 5.09, 20.15], [-4.639, 2.502, 20.862], [-8.689, 2.508, 20.841], [-0.492, 2.542, 20.933]]}, "structure_relaxed_in_r2scan": {"lattice_angstrom": [[0.0, 5.327, 0.0], [-12.303, 0.0, 0.0], [4.144, -2.588, 39.777]], "species": ["Bi", "Bi", "Bi", "Bi", "Bi", "Bi", "Ni", "Ni", "Ni", "Ni", "Ni", "Ni", "Ni", "Si", "Si", "Si", "Si", "Si", "Si", "Si", "Si", "C", "C", "C", "C", "C", "C", "C", "C", "Si", "Si", "Si", "Si", "Si", "Si", "Si", "Si", "C", "C", "C", "C", "C", "C", "C", "C", "Si", "Si", "Si", "Si", "Si", "Si", "Si", "Si", "C", "C", "C", "C", "C", "C", "C", "C", "Si", "Si", "Si", "Si", "Si", "Si", "Si", "Si", "C", "C", "C", "C", "C", "C", "C", "C", "Si", "Si", "Si", "Si", "Si", "Si", "Si", "Si", "C", "C", "C", "C", "C", "C", "C", "C", "Si", "Si", "Si", "Si", "Si", "Si", "Si", "Si", "C", "C", "C", "C", "C", "C", "C", "C", "Si", "Si", "Si", "Si", "Si", "Si", "Si", "Si", "C", "C", "C", "C", "C", "C", "C", "C", "Si", "Si", "Si", "Si", "Si", "Si", "Si", "Si", "C", "C", "C", "C", "C", "C", "C", "C", "Si", "Si", "Si", "Si", "Si", "Si", "Si", "Si", "C", "C", "C", "C", "C", "C", "C", "C", "Si", "Si", "Si", "Si", "Si", "Si", "Si", "Si", "Ni", "Ni", "Ni", "Ni", "Ni", "Ni", "Ni", "Ni", "Bi", "Bi", "Bi", "Bi", "Bi", "Bi", "Bi", "Bi", "Bi", "Bi", "Bi", "Bi", "Ni", "Ni", "Ni", "Ni", "Ni", "Ni", "Bi", "Bi", "Bi", "Bi", "Bi", "Bi"], "cartesian_positions_angstrom": [[-8.856, 1.817, -15.837], [-0.377, 1.815, -15.839], [-6.947, 4.36, -15.799], [-2.284, 4.357, -15.798], [-10.767, 4.34, -15.409], [-4.616, 2.349, -15.386], [-10.769, 1.244, -13.662], [-8.832, 3.36, -13.638], [-0.397, 3.357, -13.638], [-7.764, 0.598, -13.579], [-1.465, 0.596, -13.58], [-5.947, 3.791, -13.464], [-3.283, 3.789, -13.464], [-9.49, 5.162, -12.333], [-12.044, 5.161, -12.332], [-10.766, 3.004, -12.308], [-7.341, 2.454, -12.277], [-1.888, 2.452, -12.276], [-5.977, 0.268, -12.206], [-3.253, 0.266, -12.206], [-4.615, 2.494, -12.159], [-9.234, 5.312, -10.436], [-10.766, 2.671, -10.427], [-12.298, 5.312, -10.436], [-7.647, 2.638, -10.41], [-1.582, 2.638, -10.41], [-6.125, 0.022, -10.344], [-3.105, 0.022, -10.344], [-4.615, 2.669, -10.285], [-9.223, 1.766, -9.831], [-12.309, 1.766, -9.831], [-7.683, 4.435, -9.821], [-1.547, 4.435, -9.821], [-10.766, 4.436, -9.766], [-4.615, 4.442, -9.716], [-6.143, 1.779, -9.686], [-3.086, 1.778, -9.686], [-9.226, 1.771, -7.915], [-12.306, 1.771, -7.915], [-7.691, 4.435, -7.905], [-1.538, 4.434, -7.905], [-10.766, 4.436, -7.881], [-4.614, 4.444, -7.837], [-6.155, 1.774, -7.823], [-3.074, 1.774, -7.823], [-10.766, 0.89, -7.272], [-9.226, 3.544, -7.268], [-12.306, 3.544, -7.268], [-7.702, 0.88, -7.251], [-1.527, 0.879, -7.251], [-6.159, 3.557, -7.23], [-3.07, 3.556, -7.23], [-4.614, 0.887, -7.208], [-12.304, 3.546, -5.362], [-1.531, 0.883, -5.351], [-9.227, 3.547, -5.362], [-10.766, 0.887, -5.364], [-6.156, 3.555, -5.338], [-7.697, 0.883, -5.351], [-3.072, 3.556, -5.339], [-4.614, 0.89, -5.325], [-10.766, 4.437, -4.738], [-12.3, 1.773, -4.731], [-7.695, 4.438, -4.726], [-9.231, 1.774, -4.731], [-4.614, 4.44, -4.719], [-6.158, 1.776, -4.724], [-1.533, 4.438, -4.725], [-3.07, 1.776, -4.724], [-10.765, 4.44, -2.836], [-12.303, 1.776, -2.836], [-7.69, 4.44, -2.836], [-9.227, 1.776, -2.836], [-4.614, 4.44, -2.836], [-6.152, 1.776, -2.836], [-1.538, 4.44, -2.836], [-3.076, 1.776, -2.836], [-9.227, 5.327, -2.205], [-10.765, 2.664, -2.205], [-6.152, 5.327, -2.205], [-7.69, 2.664, -2.205], [-3.076, 5.327, -2.205], [-4.614, 2.664, -2.205], [0.0, 0.0, -2.205], [-1.538, 2.664, -2.205], [-9.227, 5.327, -0.312], [-10.765, 2.664, -0.312], [-6.152, 5.327, -0.312], [-7.69, 2.664, -0.312], [-3.076, 5.327, -0.312], [-4.614, 2.664, -0.312], [0.0, 0.0, -0.312], [-1.538, 2.664, -0.312], [-10.765, 4.44, 0.312], [-12.303, 1.776, 0.312], [-7.69, 4.44, 0.312], [-9.227, 1.776, 0.312], [-4.614, 4.44, 0.312], [-6.152, 1.776, 0.312], [-1.538, 4.44, 0.312], [-3.076, 1.776, 0.312], [-10.765, 4.44, 2.199], [-12.303, 1.776, 2.199], [-7.69, 4.44, 2.199], [-9.227, 1.776, 2.199], [-4.614, 4.44, 2.199], [-6.152, 1.776, 2.199], [-1.538, 4.44, 2.199], [-3.076, 1.776, 2.199], [-12.303, 3.552, 2.83], [-1.538, 0.888, 2.83], [-9.227, 3.552, 2.83], [-10.765, 0.888, 2.83], [-6.152, 3.552, 2.83], [-7.69, 0.888, 2.83], [-3.076, 3.552, 2.83], [-4.614, 0.888, 2.83], [-12.305, 3.551, 4.726], [-1.538, 0.891, 4.725], [-9.226, 3.551, 4.726], [-10.766, 0.883, 4.725], [-6.15, 3.556, 4.726], [-7.69, 0.891, 4.725], [-3.078, 3.556, 4.726], [-4.614, 0.892, 4.721], [-10.766, 4.433, 5.354], [-12.3, 1.775, 5.352], [-7.689, 4.443, 5.351], [-9.232, 1.775, 5.352], [-4.614, 4.448, 5.351], [-6.151, 1.779, 5.346], [-1.539, 4.443, 5.351], [-3.077, 1.779, 5.346], [-3.078, 1.783, 7.233], [-6.149, 1.783, 7.233], [-4.614, 4.458, 7.246], [-1.541, 4.445, 7.24], [-7.687, 4.445, 7.24], [-12.298, 1.771, 7.242], [-9.233, 1.771, 7.242], [-10.765, 4.425, 7.246], [-4.614, 2.681, 7.864], [-3.073, 0.016, 7.878], [-1.535, 2.661, 7.856], [-6.155, 0.016, 7.878], [-7.692, 2.662, 7.857], [-12.299, 5.322, 7.874], [-9.232, 5.322, 7.874], [-10.766, 2.648, 7.901], [-4.613, 2.705, 9.75], [-1.53, 2.643, 9.734], [-3.083, 0.026, 9.782], [-7.698, 2.644, 9.735], [-6.146, 0.026, 9.782], [-12.298, 5.292, 9.771], [-9.234, 5.293, 9.772], [-10.766, 2.595, 9.805], [-10.766, 4.405, 10.372], [-1.529, 4.396, 10.367], [-7.699, 4.397, 10.368], [-3.095, 1.833, 10.43], [-6.132, 1.833, 10.428], [-4.614, 4.464, 10.436], [-0.047, 1.719, 10.481], [-9.182, 1.72, 10.482], [-10.766, 2.812, 11.944], [-2.717, 0.105, 11.966], [-6.507, 0.106, 11.964], [-6.701, 2.915, 12.356], [-2.525, 2.913, 12.36], [-4.611, 1.563, 12.625], [-0.544, 1.487, 12.711], [-8.685, 1.488, 12.711], [-0.4, 4.183, 13.261], [-8.826, 4.182, 13.265], [-4.612, 4.144, 13.494], [-10.767, 1.487, 14.344], [-2.555, 1.355, 14.469], [-6.667, 1.358, 14.46], [-2.549, 3.86, 16.83], [-6.65, 3.871, 16.809], [-10.777, 3.892, 16.754], [-4.592, 1.293, 17.721], [-8.724, 1.308, 17.676], [-0.506, 1.303, 17.726], [-4.601, 4.0, 18.625], [-8.716, 4.0, 18.585], [-0.506, 3.997, 18.619], [-2.554, 2.44, 19.136], [-6.658, 2.444, 19.071], [-10.763, 2.458, 19.065], [-2.538, 5.106, 20.128], [-6.672, 5.112, 20.076], [-10.764, 5.113, 20.106], [-4.636, 2.56, 20.874], [-8.702, 2.562, 20.839], [-0.487, 2.601, 20.912]]}}], "notes_on_the_results": {"notes": ["the search could add or remove atoms at the chemical potentials given, as if from a reservoir, and the interface energy includes what that gained; had the two crystals been their only source, with pure elements left over, the same cells would give 1.48 J/m², or less if those elements reacted in turn"]}, "run_times": ["structure search with the learned potential PET-MAD, 4 runs (197 to 214 atoms): 778 to 1,269 s each on 16 vCPUs (AMD EPYC).", "r²SCAN relaxation in our DFT code (197 atoms): 214 s on 16 vCPUs (AMD EPYC).", "r²SCAN single point in our DFT code (197 atoms): 812 s on 16 vCPUs (AMD EPYC)."]}